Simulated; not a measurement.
{"formula": "CdGeN2", "space_group": "I-42d", "property": "point defect", "of": {"defect": "In on Cd's site"}, "method": {"name": "r²SCAN supercell at one k-point, searched from several starting structures in PBEsol, corrected for its size, and set against HSE06's band edges", "program": "VASP 6.6.1, with our DFT code for the band edges and the permittivity, and pydefect 0.10.1 for the correction"}, "notes": ["Charges from +1 to −1 were calculated, in a supercell of 64 atoms whose images lie 9.8 Å apart. There, at one mean-value k-point, away from Γ, VASP relaxed nine defect structures with PBEsol, and then, with r²SCAN, the best at each charge that the defect held. A relaxation stops, often at its first step in the second functional, once it is predicted to gain under 4 meV more in the first or 8 meV in the second, and that gain is counted. One that runs out of steps may have up to 50 meV left. The size correction (after Kumagai and Oba) uses a static permittivity of 11.3 to 12.5 by axis.", "Only the nearest neighbours are listed, so longer bonds may be left out.", "The remaining notes are on the crystal's structure and ground state.", "The gap in r²SCAN is typically 20 to 30% too narrow, by our tests."], "caution": "Some of these results are doubtful; see the notes after them.", "values": {"host_band_gap_eV": 2.02, "stable_charges": [1, 0], "transition_levels": [{"charges": "+1/0", "above_valence_band_eV": 2.01, "below_conduction_band_eV": 0.02, "kind": "shallow donor"}], "formation_energy_with_fermi_level_at_valence_band_top_eV": {"+1": -2.08, "0": -0.07}, "formation_energy_with_fermi_level_in_mid_gap_eV": -1.07, "growth_for_these_energies": {"chemical_potentials_from_elements_at_0_K_eV": {"In": -0.2, "Cd": 0.0}, "in_equilibrium_with": ["elemental Cd", "solid Ge₃N₄ from the Materials Project", "solid InN from the Materials Project"]}}, "structure": {"cell": {"a": 4.92, "c": 8.624}, "sites": [["Cd", "4a", 0, 0, 0], ["Ge", "4b", 0, 0, 0.5], ["N", "8d", 0.3186, 0.25, 0.125]], "relaxed_in": "r²SCAN", "starting_structure": "a calculated one from the Materials Project"}, "ground_state": {"method": "r²SCAN", "program": "our DFT code", "energy_above_hull_meV_per_atom": 10, "magnetic_order": "none"}, "notes_on_the_results": {"notes": ["Aligned by the mean electrostatic potential, HSE06's valence-band top lies 0.55 eV below r²SCAN's, and its conduction-band bottom 0.21 eV above r²SCAN's, whose gap is 1.27 eV with the supercell's settings. Unless it is said below, a deep level stays put while those edges move, so its depth changes by that edge's shift.", "The level (+1/0) is shallow: no deeper state of its electron was found by a search that began in PBEsol, and a hydrogen-like model with a calculated band mass of 0.16 free-electron masses binds it by roughly 0.016 eV.", "At a charge of +1, it has 4 N at 2.17 Å, where Cd had 4 N at 2.27 Å.", "By these energies the crystal can't form from N₂ at 1000 K and 1 bar (−1.03 eV for N), so the growth that needs the least of that gas is taken, whether or not it is the best.", "At a charge of −1 the extra electrons spread widely from each of the search's usual starting structures that settled in PBEsol, whose conduction band lies too low. So three distorted starting structures were relaxed again at a k-point where that band lies 1.02 eV higher. None gave a settled structure with those electrons localised in the gap. A DX centre isn't ruled out.", "When neutral it costs about nothing, so it mixes freely with the host.", "The remaining notes are on the crystal's structure and ground state.", "The crystal lies 10 meV per atom above another structure of this formula, one from the Materials Project in space group Pna2_1."], "on_the_method": {"known_error": "Twenty donors' levels were 0.15 eV from measured ones on average, but the seven deeper than 0.1 eV were 0.4 off and the worst 1.4; formation energies were 0.5 eV off for Schottky and Frenkel pairs, nearly all in halides, and a like calculation of neutral oxygen vacancies was 0.8 eV off."}}, "run_times": {"this_property": ["Our DFT code, r²SCAN single point (8 atoms, 5×5×5 k-mesh): 8 s on 4 vCPUs (AMD EPYC).", "Our DFT code, HSE06 single point with band energies (8 atoms, 128 k-points, bands at 1 k-point): 18 s on 16 vCPUs (AMD EPYC).", "Our DFT code, r²SCAN single point with band energies (8 atoms, 6×6×6 k-mesh, bands at 4 k-points): 10 s on 4 vCPUs (AMD EPYC).", "Our DFT code, r²SCAN DFPT Γ-point phonons, permittivity and Born charges with their ground state (8 atoms, 200 k-points, 600-point k-mesh for the density and further k-points of its own for the field's response): 42 s on 16 vCPUs (AMD EPYC).", "pydefect, finite-size charge corrections, 8 runs: 1 to 2 s each on 4 vCPUs (AMD EPYC), summing to 14 s.", "Its runs, timed or not, include those on the perfect crystal, and any on an element, but not those behind its hull of competing phases."]}}